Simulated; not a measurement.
{"formula": "PbF2", "space_group": "Fm-3m", "property": "effective masses", "method": {"name": "r²SCAN without spin–orbit coupling or phonons, as the bare bands' conductivity masses, averaged over each edge's carriers at 300 K", "program": "The DFT code and BoltzTraP2 26.3.1"}, "notes": ["The distance to the next band is the least at one k-point, among the states within 0.1 eV of the edge.", "Spin–orbit coupling on its heavy atoms can change the masses markedly.", "The remaining notes are on the crystal's structure and ground state.", "Without spin–orbit coupling, the gap in r²SCAN of a halide of Tl or Pb is typically about 10% too narrow.", "With spin–orbit coupling a gap in r²SCAN is usually too narrow, so it needn't be nearer the real one than the gap without."], "caution": "Some of these results are doubtful; see the notes after them.", "structure": {"cell": {"a": 5.921}, "sites": [["Pb", "4a", 0, 0, 0], ["F", "8c", 0.25, 0.25, 0.25]], "relaxed_in": "r²SCAN", "starting_structure": "a measured one from the Crystallography Open Database"}, "values": {"electron_mass_mₑ": 0.75, "electron_density_of_states_mass_mₑ": 2.4, "effective_density_of_conduction_states_at_300_K_per_cm3": 9.4e+19, "conduction_bottom_at": "X", "distance_to_the_next_conduction_band_eV": 3.2, "hole_mass_mₑ": 4.6, "hole_density_of_states_mass_mₑ": 20, "effective_density_of_valence_states_at_300_K_per_cm3": 2.3e+21, "valence_top_at": "W", "distance_to_the_next_valence_band_eV": 1.63}, "ground_state": {"method": "r²SCAN", "program": "dft", "energy_above_hull_meV_per_atom": 0, "magnetic_order": "none"}, "notes_on_the_results": {"on_the_method": {"known_error": "We have no test on bands as narrow as its holes', whose masses depend strongly on the functional, and whose real carriers often hop as small polarons."}}, "run_times": {"this_property": ["r²SCAN single point with band energies, 5 runs (3 atoms, 6×6×6 k-mesh): from 4 s (bands at 45 k-points) to 7 s (bands at 320 k-points) on 4 vCPUs (AMD EPYC), summing to 29 s.", "BoltzTraP2, band interpolation and Boltzmann transport (3 atoms, 2 bands, 456 irreducible k-points): 6 s on 4 vCPUs (AMD EPYC).", "Together these used 2.3 vCPU-minutes."]}}